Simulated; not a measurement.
{"formula": "GeS", "space_group": "P3m1", "property": "phonon spectrum", "method": {"name": "harmonic phonons by finite displacements in r²SCAN+rVV10", "program": "The DFT code for the forces and phonopy 4.13 for the dynamical matrices, with our own scripts for the force constants, their interpolation and the sums", "known_error": "In our tests of r²SCAN on insulators without moments, the highest optical frequency at Γ, without any longitudinal shift, was typically 1.3% from the measured one (91 crystals) and the entropy at 298 K 1.2% (62), with nine in ten within about 6 and 4%, but one soft polar mode was 30% too low. Those tests had phonopy's usual interpolation, and not this one, which hasn't been tested against measurement. It's least sure for the softest sound waves, which it can make too stiff or too soft, and so for the displacements, above all in layers, chains or molecules."}, "notes": ["The force constants are from frozen waves at 13 distinct wavevectors, on a superlattice that is at least 13 Å across.", "The LO–TO splitting is from Born charges and ε∞ found by perturbation theory with r²SCAN.", "The optical frequencies at Γ are without the shift of the longitudinal modes.", "The sums over the modes are given whether or not the crystal survives to each temperature, and leave out anharmonicity and thermal expansion.", "An instability between the calculated wavevectors could be missed, as could a weak one to a uniform strain.", "The Debye temperature is that of a Debye spectrum with the same mean frequency, and can lie far from the usual one, which rests on the sound waves."], "caution": "The crystal's structure or ground state is in some doubt; see the notes after the results.", "structure": {"cell": {"a": 3.469, "c": 4.555}, "sites": [["Ge", "1a", 0, 0, 0], ["S", "1b", "1/3", "2/3", 0.2957]], "relaxed_in": "r²SCAN+rVV10", "starting_structure": "a calculated one from the Alexandria database"}, "values": {"has_imaginary_modes": false, "highest_frequency_cm-1": 385, "optical_frequencies_at_gamma_cm-1": [244, 244, 373], "highest_longitudinal_frequency_at_gamma_cm-1": 385, "frequencies_at_zone_boundary_cm-1": {"A": [35, 35, 60, 244, 244, 384], "L": [58, 94, 128, 238, 286, 332], "M": [84, 89, 125, 235, 298, 331]}, "dispersion_cm-1": {"(ζ, 0, 0)": {"ζ = 0": [0, 0, 0, 244, 302, 373], "ζ = 1/8*": [28, 37, 68, 242, 301, 362], "ζ = 1/4": [47, 67, 115, 239, 297, 343], "ζ = 3/8*": [71, 82, 129, 236, 295, 335], "ζ = 1/2": [84, 89, 125, 235, 298, 331]}, "(ζ, ζ, 0)": {"ζ = 0": [0, 0, 0, 244, 302, 373], "ζ = 1/6*": [52, 87, 116, 245, 296, 335], "ζ = 1/4": [78, 116, 122, 259, 292, 315], "ζ = 1/3*": [91, 120, 127, 275, 287, 302], "ζ = 1/2": [84, 89, 125, 235, 298, 331]}, "(0, 0, ζ)": {"ζ = 0": [0, 0, 0, 244, 244, 385], "ζ = 1/8*": [12, 12, 23, 244, 244, 385], "ζ = 1/4": [25, 25, 42, 244, 244, 385], "ζ = 3/8*": [33, 33, 55, 244, 244, 384], "ζ = 1/2": [35, 35, 60, 244, 244, 384]}}, "density_of_states": {"bin_width_cm-1": 20, "percent_of_modes": [0, 3, 10, 8, 9, 9, 11, 0, 0, 0, 0, 2, 12, 3, 16, 4, 8, 3, 1, 0]}, "mean_frequency_cm-1": 189, "mean_frequency_by_element_cm-1": {"Ge": 138, "S": 240}, "debye_temperature_of_the_mean_frequency_K": 362, "widest_gap_cm-1": 103, "branch_groups": [{"branches": 3, "range_cm-1": [0, 132], "kinetic_energy_percent": {"Ge": 76, "S": 24}}, {"branches": 3, "range_cm-1": [235, 385], "kinetic_energy_percent": {"S": 76, "Ge": 24}}], "zero_point_energy_meV_per_atom": 35.1, "vibrational_free_energy_meV_per_atom": {"50 K": 34, "100 K": 30, "200 K": 10, "298 K": -20, "600 K": -154, "1000 K": -391}, "vibrational_entropy_J_per_K_mol_atoms": {"50 K": 5.0, "100 K": 12.6, "200 K": 24.9, "298 K": 33.7, "600 K": 50.3, "1000 K": 62.9}, "isochoric_heat_capacity_J_per_K_mol_atoms": {"50 K": 7.8, "100 K": 14.4, "200 K": 20.8, "298 K": 22.9, "600 K": 24.4, "1000 K": 24.7}, "isochoric_specific_heat_at_298_K_J_per_g_K": 0.437, "mean_on_site_force_constant_N_per_m": {"Ge": 118, "S": 126}, "rms_displacement_along_one_axis_at_298_K_Å": {"Ge": 0.132, "S": 0.132}, "rms_displacement_along_one_axis_at_0_K_Å": {"Ge": 0.05, "S": 0.057}, "rms_displacement_by_axis_at_298_K_Å": {"Ge": {"c": 0.149, "perpendicular to c": 0.123}, "S": {"c": 0.172, "perpendicular to c": 0.106}}}, "measured": ["Measured on GeS (Pnma): heat capacity 11.42 cal/(mol K) (298 K).", "Measured on GeS (Pnma): heat capacity 47.4 J/(mol K) (298 K).", "Measured on GeS (Pnma): standard entropy 71 J/(mol K), or 35.5 J/(K·mol of atoms) (298.15 K).", "Measured on GeS (Pnma): standard entropy 17 cal/(mol K) (298.15 K)."], "ground_state": {"method": "r²SCAN+rVV10", "program": "dft", "energy_above_hull_meV_per_atom": 86, "magnetic_order": "none"}, "notes_on_the_results": {"notes": ["For the interpolation, each force constant, apart from the dipoles' part, which is summed by Ewald's method, is shared among its pair's periodic images, with weights that fall as the seventh power of their distance, and the shares are then adjusted to meet Born and Huang's conditions of rotational invariance and zero stress. That leaves the modes at the superlattice's own wavevectors as they were calculated.", "The zone's boundary is listed only where a wave doubles the cell. The softest mode there has 71% of its kinetic energy on Ge and 29% on S, and moves the atoms mostly perpendicular to c.", "The dispersion's lines are in the reciprocal axes of the conventional cell, and run from Γ up to the wave that doubles the primitive cell. A point with * is interpolated, which is least sure for the lowest branches, and can make a real mode imaginary, or an imaginary one real. At ζ = 0 the longitudinal modes have their shift for that direction.", "The remaining notes are on the crystal's structure and ground state.", "Another structure of this formula, a measured one (COD 2107064) in space group Pnma, lies 66 meV per atom below the crystal.", "At its size, the gap in r²SCAN+rVV10 is typically 20 to 40% too narrow, by our tests, and can be under half the real one."]}, "run_times": {"this_property": ["r²SCAN+rVV10 single point, 15 runs: from 14 s (2 atoms, 1,152 k-points) to 42 s (4 atoms, 576 k-points) on 4 vCPUs (Intel Xeon), summing to 8.2 min.", "r²SCAN+rVV10 single point, 34 runs (8 atoms, 288 k-points): 5 to 30 s each on 16 vCPUs, summing to 6.9 min.", "r²SCAN DFPT permittivity and Born charges with their ground state (2 atoms, 384 k-points, further k-points of its own for the field's response): 26 s on 4 vCPUs (Intel Xeon).", "phonopy, phonon spectrum and thermal properties from given force constants (2 atoms): 2 s on 4 vCPUs (AMD EPYC).", "phonopy, phonon spectrum and thermal properties from given force constants (2 atoms): 2 s on 1 vCPU (Intel Xeon).", "phonopy, phonon density of states from given force constants (2 atoms): 1 s on 1 vCPU (Intel Xeon).", "phonopy, phonon dispersion from given force constants (2 atoms): 1 s on 1 vCPU (Intel Xeon).", "Together these used 2.4 vCPU-hours."]}}